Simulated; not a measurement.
{"formula": "Ca4Bi2O", "space_group": "I4/mmm", "property": "point defect", "of": {"defect": "O vacancy"}, "method": {"name": "r²SCAN+rVV10 supercell at one k-point, searched from several starting structures in PBEsol, corrected for its size, and set against HSE06's band edges", "program": "VASP 6.6.1, with our DFT code for the band edges and the permittivity, and pydefect 0.10.1 for the correction", "known_error": "Seven anion vacancies' levels were 0.6 eV from measured ones on average; formation energies were 0.5 eV off for Schottky and Frenkel pairs, nearly all in halides, and a like calculation of neutral oxygen vacancies was 0.8 eV off."}, "notes": ["Charges from +2 to 0 were calculated, in a supercell of 49 atoms whose images lie 10.5 Å apart. There, at one mean-value k-point, away from Γ, VASP relaxed five defect structures with PBEsol, and then, with r²SCAN+rVV10, the best at each charge that the defect held. A relaxation stops, often at its first step in the second functional, once it is predicted to gain under 4 meV more in the first or 8 meV in the second, and that gain is counted. One that runs out of steps may have up to 50 meV left. The size correction (after Kumagai and Oba) uses a static permittivity of 18 to 44 by axis.", "The remaining notes are on the crystal's structure and ground state.", "Without spin–orbit coupling, the gap in r²SCAN+rVV10 of a compound of Pb, Bi or Po can be far wider than the real one, as it is in PbTe and Bi₂Te₃.", "With spin–orbit coupling a gap in r²SCAN+rVV10 is usually too narrow, so it needn't be nearer the real one than the gap without."], "caution": "Some of these results are doubtful; see the notes after them.", "structure": {"cell": {"a": 4.715, "c": 16.432}, "sites": [["Ca", "4c", 0, 0.5, 0], ["Ca", "4e", 0, 0, 0.1632], ["Bi", "4e", 0, 0, 0.3594], ["O", "2a", 0, 0, 0]], "relaxed_in": "r²SCAN+rVV10", "starting_structure": "a calculated one from the Materials Project"}, "values": {"host_band_gap_eV": 1.43, "stable_charges": [1, 0], "further_charges_may_be_stable": true, "transition_levels": [{"charges": "+1/0", "above_valence_band_eV": 0.79, "below_conduction_band_eV": 0.64}], "formation_energy_with_fermi_level_at_valence_band_top_eV": {"+2": -0.35, "+1": -0.67, "0": 0.12}, "formation_energy_with_fermi_level_in_mid_gap_eV": 0.04, "growth_for_these_energies": {"favours_the_defect": "most", "chemical_potentials_from_elements_at_0_K_eV": {"O": -6.67}, "in_equilibrium_with": ["solid Ca₂Bi from the Materials Project"]}, "opposite_growth": {"chemical_potentials_from_elements_at_0_K_eV": {"O": -4.65}, "in_equilibrium_with": ["elemental Bi", "solid CaO from the Materials Project"], "adds_to_formation_energy_eV": 2.02}, "unpaired_electrons": {"+1": 1, "0": 0}, "capture_of_a_carrier": {"charge_before": 0, "captures": "hole", "zero_phonon_line_eV": 0.79, "relaxation_energy_eV": 0.25, "mean_phonon_energy_meV": 30, "huang_rhys_factor": 8.3, "classical_barrier_to_nonradiative_capture_eV": 0.29, "emission_peak_if_radiative_eV": 0.54, "emission_width_at_300_K_eV": 0.28}}, "ground_state": {"method": "r²SCAN+rVV10", "program": "our DFT code", "energy_above_hull_meV_per_atom": 0, "magnetic_order": "none"}, "notes_on_the_results": {"notes": ["Aligned by the mean electrostatic potential, HSE06's valence-band top lies 0.15 eV below r²SCAN+rVV10's, and its conduction-band bottom 0.16 eV above r²SCAN+rVV10's, whose gap is 1.11 eV with the supercell's settings. These values leave out spin–orbit coupling, which narrows the ground state's gap by 0.52 eV. Unless it is said below, a deep level stays put while those edges move, so its depth changes by that edge's shift.", "At a charge of +1, with one unpaired electron and 66% of the atoms' spin on six Ca, its 6 nearest Ca (at first 2.36 to 2.68 Å away) move about 0.15 Å outwards. At a charge of 0, its 6 nearest Ca (at first 2.36 to 2.68 Å away) move about 0.1 Å outwards.", "At a charge of 0 the defect can capture a hole from the valence-band top, which frees 0.79 eV. The atoms then move, by 1.9 amu^½ Å in mass-weighted distance, and give 0.25 eV to phonons, so the emission peaks at 0.54 eV. Of that relaxation, 0.12 eV is the correction for the cell's size, mostly for the ions' polarisation beyond it. The motion and its forces are only those within the cell. By the forces that set off that motion, the phonons' mean energy is 30 meV, and so the Huang–Rhys factor is 8.3. That makes the band 0.20 eV wide at half its height in the cold, and 0.28 eV at 300 K. The two states' parabolas cross 0.29 eV up, which is the classical barrier to capture without light. Any error in HSE06's gap passes into these energies. Stiff modes rule the phonons' mean energy, so the Huang–Rhys factor is a lower bound. In our tests in GaN, this method's emission peaks were 0.15 to 0.9 eV too low.", "No run was made at a negative charge, since the search stops where PBEsol shows no level of the defect's own for more electrons, so such a state isn't ruled out.", "O₂ is taken as no richer than at 1000 K and 1 bar, and all else is at 0 K. With the Fermi level less than 0.67 eV above the valence-band top its energy is below zero, so it would form until it had pushed the Fermi level back."]}, "run_times": {"this_property": ["Our DFT code, r²SCAN single point, 2 runs (7 atoms): 5 s (75 k-points) and 6 s (243 k-points) on 4 vCPUs (AMD EPYC).", "Our DFT code, r²SCAN single point with band energies, 4 runs (7 atoms): from 5 s (75 k-points, bands at 12 k-points) to 8 s (75 k-points, bands at 39 k-points) on 4 vCPUs (AMD EPYC), summing to 25 s.", "Our DFT code, HSE06 single point with band energies (7 atoms, 147 k-points, bands at 3 k-points): 61 s on 16 vCPUs (AMD EPYC).", "Our DFT code, r²SCAN DFPT Γ-point phonons, permittivity and Born charges with their ground state (7 atoms, 147 k-points, 1,176-point k-mesh for the density and further k-points of its own for the field's response): 82 s on 16 vCPUs (AMD EPYC).", "Our DFT code, r²SCAN DFPT Γ-point phonons with their ground state (7 atoms, 512 k-points): 41 s on 16 vCPUs (AMD EPYC).", "pydefect, finite-size charge corrections, 7 runs: 2 s each on 4 vCPUs (AMD EPYC), summing to 14 s.", "Its runs, timed or not, include those on the perfect crystal, and any on an element, but not those behind its hull of competing phases."]}}